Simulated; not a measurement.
{"formula": "Ba3In2O6", "space_group": "I4/mmm", "property": "point defect", "of": {"defect": "Cl on O's site", "site": ["O", "4e", 0, 0, 0.3016]}, "method": {"name": "HSE06 supercell at one k-point, with the atoms held where r²SCAN left them after a search in PBEsol, and corrected for its size", "program": "VASP 6.6.1, with our DFT code for the band gap and the permittivities, and pydefect 0.10.1 for the correction", "known_error": "Twenty donors' levels were 0.13 eV from measured ones on average, but the eight deeper than 0.1 eV were 0.3 off and the worst 1.2."}, "notes": ["Only the nearest neighbours are listed, so longer bonds may be left out.", "A shallow level's depth isn't the hybrid's own, since the model takes its mass and permittivity from the study in r²SCAN.", "The remaining notes are on the crystal's structure and ground state.", "The gap of an oxide of Zn, Cd, In or tetravalent Sn in r²SCAN is often half the real one."], "caution": "Some of these results are doubtful; see the notes after them.", "values": {"host_band_gap_eV": 2.1, "stable_charges": [1, 0], "transition_levels": [{"charges": "+1/0", "above_valence_band_eV": 2.09, "below_conduction_band_eV": 0.01, "kind": "shallow donor"}]}, "structure": {"cell": {"a": 4.203, "c": 21.653}, "sites": [["Ba", "2a", 0, 0, 0], ["Ba", "4e", 0, 0, 0.1831], ["In", "4e", 0, 0, 0.3977], ["O", "4e", 0, 0, 0.3016], ["O", "8g", 0, 0.5, 0.084]], "relaxed_in": "r²SCAN", "starting_structure": "a measured one from the Crystallography Open Database"}, "ground_state": {"method": "r²SCAN", "program": "our DFT code", "energy_above_hull_meV_per_atom": 0, "magnetic_order": "none"}, "notes_on_the_results": {"notes": ["Charges from +1 to −1 were calculated, in a supercell of 99 atoms whose images lie 12.6 Å apart. There, at one mean-value k-point, away from Γ, VASP relaxed eight defect structures with PBEsol, and then, with r²SCAN, the best at each charge that the defect held. A relaxation stops, often at its first step in the second functional, once it is predicted to gain under 4 meV more in the first or 8 meV in the second, and that gain is counted. One that runs out of steps may have up to 50 meV left. The size correction (after Kumagai and Oba) uses a static permittivity of 17 to 25 by axis. Of two sites it is on the one that is lowest at a charge of +1, by 0.96 eV in PBEsol. Its other charges were started only there, and on another site its levels may differ.", "VASP then ran HSE06 on two of the defect's structures and on the perfect cell, with the atoms held. Those are the states that were stable in r²SCAN or might become so, and the hybrid hasn't tested any other charge. The valence-band top is the perfect cell's highest level, moved by r²SCAN's step from its k-point to the true top, and the gap of 2.1 eV is HSE06's by our DFT code.", "As the Fermi level rises through the gap, the defect's charge goes from +1 to 0. (+1/0) is shallow: no deeper state of its electron was found, and a hydrogen-like model with a calculated band mass of 0.37 free-electron masses binds it by roughly 0.01 eV. No negative state was found to be stable in the gap.", "Counting from the valence-band top, the study from r²SCAN's energies, in the same gap, has (+1/0) shallow, about 0.01 eV from the conduction-band bottom by a hydrogen-like model.", "At a charge of +1, it has 1 In at 2.52 Å and 5 Ba at 2.81 to 3.16 Å, where O had 1 In at 2.08 Å and 5 Ba at 2.57 to 2.99 Å.", "In HSE06 some of the charge is in a band at a charge of 0, so that state is left out.", "At a charge of −1 the extra electrons spread widely from each of the search's usual starting structures that settled in PBEsol, whose conduction band lies too low. So three distorted starting structures were relaxed again at a k-point where that band lies 0.74 eV higher. None gave a settled structure with those electrons localised in the gap. A DX centre isn't ruled out.", "These further numbers aren't settled. A state at a charge of 0 isn't counted, since some of the charge is in a band. If it is counted, then by HSE06's own states, at +1 and 0, (+1/0) lies 0.16 eV inside the conduction band. The energy of so spread an electron depends on the cell. At its one k-point, the perfect crystal's lowest empty level lies 0.40 eV above the conduction-band bottom, and the electron gains up to 0.08 eV by exchange with itself."]}, "run_times": {"this_property": ["Our DFT code, r²SCAN single point (11 atoms, 64 k-points): 6 s on 4 vCPUs (AMD EPYC).", "Our DFT code, HSE06 single point with band energies (11 atoms, 147 k-points, bands at 2 k-points): 84 s on 16 vCPUs (AMD EPYC).", "Our DFT code, r²SCAN single point with band energies (11 atoms, 147 k-points, bands at 4 k-points): 22 s on 4 vCPUs (Intel Xeon).", "Our DFT code, r²SCAN DFPT Γ-point phonons, permittivity and Born charges with their ground state (11 atoms, 100 k-points, further k-points of its own for the field's response): 35 s on 16 vCPUs (AMD EPYC).", "pydefect, finite-size charge corrections, 11 runs: 2 to 3 s each on 4 vCPUs, summing to 29 s.", "Its runs, timed or not, include those on the perfect crystal, and the semilocal search for the defect's structures."]}}